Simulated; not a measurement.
{"material": "amorphous SiO₂/largely crystalline HfO₂ with an oxide layer of 50% B and 50% Y", "family": "dipole layers between amorphous silica and largely crystalline hafnia", "design": {"dopant": "B", "codopant": "Y", "share": 50}, "added_cations_1e14_per_cm2": {"B": 3.63, "Y": 3.63}, "method": "Learned potentials made this structure. NEP89 quenched the two films, and PET-MAD relaxed them, and then, with every mass set to 25 u, melted the middle of the stack at 5000 K, held it at 3200 K for 4.5 ps, cooled it to 1400 K in 9 ps and then to 100 K, and relaxed it. r²SCAN at 500 eV (PAW, Γ point, dipole correction) then relaxed it for up to 12 steps, towards 0.12 eV/Å. Atoms tagged 0 stayed where the potentials put them, and those tagged 2 moved as one body. The undoped stacks' and crystalline oxides' values were calculated beforehand in the DFT code, with the same PAW files. A threshold shift is the vacuum step of a blank, which is the same stack with a layer of HfO₂, less this stack's.", "check_against_measurements": "This method missed its check: for six elements, differences between mean shifts were 0.32 V off, where 0.25 was allowed and predicting no change gives 0.44. That supports a large change's direction, and not its size. The other quantities are unchecked. No measured shift was compared for B. Measured with Y alone, in other stacks: −0.14 V for 0.1 nm of its oxide, and −0.22 V for 0.7 nm (Zheng et al., IEEE Transactions on Electron Devices, 2022).", "limits": "There is no silicon channel, gate metal or fixed charge, and the layer was put at the interface by hand. The potentials have no explicit long-range electrostatics. PET-MAD's energies favour large dipoles more than r²SCAN's do, so it probably exaggerates differences between layers. The slab's free faces can set its gap. The melt's height is fixed by an assumed volume for each oxide, which the added thickness mostly repeats.", "note": "This is one small glass. Its step scatters from glass to glass by 0.6 to 1.2 V, depending on the layer, so only the mean of many is a prediction. A state's shares are as the DFT code divides it among the atoms, and another division would give other shares.", "zero_of_the_shifts": "The blank only adds HfO₂ to HfO₂, which should shift nothing, yet its vacuum step lies 0.26 ± 0.05 V from that of the stack with no layer, for an unknown cause. So the zero of these shifts is unsure by about that much, and those from the blank were mostly more negative than the measured ones. This layer's mean shift is negative from the blank and positive from the stack with no layer, so the calculation doesn't show which way it moves a threshold.", "threshold_shift_of_all_cells_V": {"mean": -0.194, "standard_error": 0.08, "cells": 128, "mean_from_the_stack_with_no_layer": 0.071}, "r2SCAN": {"vacuum_step_hafnia_less_silica_eV": 0.176, "slab_gap_eV": 4.01, "highest_filled_state_shares": {"Si": 0.0, "O": 0.95, "Hf": 0.04, "B": 0.0, "Y": 0.0}, "lowest_empty_state_shares": {"Si": 0.29, "O": 0.68, "Hf": 0.01, "B": 0.0, "Y": 0.02}, "threshold_shift_V": -2.008, "largest_force_left_eV_per_angstrom": 0.058, "dopants": {"B": {"effective_coordination_number": 2.93, "oxygen_bond_angstrom": 1.37, "share_of_its_oxygens_on_Si": 0.08, "share_of_its_oxygens_on_Hf": 0.83}, "Y": {"effective_coordination_number": 5.09, "oxygen_bond_angstrom": 2.25, "share_of_its_oxygens_on_Si": 0.42, "share_of_its_oxygens_on_Hf": 0.58}}, "Si_O_Si_bridges": 42, "oxygens_on_one_Si": 12, "O_O_bonds": 0}, "structure_from_the_learned_potentials": {"cell_angstrom": [10.5, 10.5, 29.0], "elements": "Si O O O O Si O Si O O O O O O O O Si O O O O Si Si O Si Si Si Si O O O O O O O O O Si O O O Si Si O O O Si O Si Si Si Si O O Si O O O O O O O Si Si O O Si Si O Si O O Hf O O O Hf O O Hf O Hf Hf Hf O O O Hf Hf Hf O O O O O O O O O O O Hf O Hf Hf O O O Hf Hf O Hf O Hf O O O O O Hf Hf O O O O O Hf O O O O Hf Hf O Hf O O O O O O O Hf Hf O B O B Y O O O B O O O B O O O O Y Y Y", "tags": "11111001100110100000000001110111011111111100100110011011011010110000000121211111112121121212121212212222112111111121222221222111221221112222122211111111111111111111", "positions_angstrom": [[0.618, 0.943, 12.652], [5.381, 3.984, 10.961], [5.491, 0.989, 15.359], [10.111, 5.87, 11.508], [4.166, 10.346, 10.546], [8.188, 0.898, 6.818], [1.486, 5.811, 5.169], [2.895, 0.834, 10.97], [7.53, 5.361, 11.796], [5.612, 6.841, 7.166], [10.018, 4.666, 8.429], [8.943, 3.562, 10.579], [9.348, 3.948, 13.178], [2.063, 1.444, 7.789], [8.845, 9.121, 10.368], [3.98, 1.221, 5.841], [5.26, 0.381, 6.411], [0.76, 6.857, 7.485], [5.217, 0.581, 8.012], [10.128, 4.132, 5.922], [8.543, 2.496, 7.145], [6.962, 6.324, 7.964], [1.515, 7.2, 6.078], [6.756, 0.891, 6.006], [4.861, 9.972, 9.12], [1.242, 5.578, 11.453], [9.497, 2.058, 10.487], [6.683, 0.416, 16.202], [9.312, 0.175, 5.844], [3.234, 2.401, 10.781], [5.255, 6.546, 11.833], [1.27, 4.185, 12.362], [3.102, 7.544, 6.292], [10.08, 10.211, 12.597], [4.878, 1.73, 12.556], [2.203, 0.547, 12.449], [6.276, 9.372, 9.775], [9.578, 0.821, 16.48], [1.754, 0.174, 10.004], [10.175, 1.579, 9.087], [6.444, 5.744, 9.404], [4.38, 3.06, 11.848], [1.259, 4.335, 5.883], [4.125, 8.691, 8.427], [1.54, 5.558, 9.827], [7.865, 5.227, 7.099], [2.407, 1.551, 6.159], [10.366, 6.395, 15.448], [8.99, 4.706, 11.759], [0.943, 5.465, 8.306], [9.067, 4.085, 7.178], [7.814, 9.146, 9.121], [6.564, 9.298, 16.544], [0.387, 9.993, 7.708], [8.677, 10.054, 11.73], [8.42, 4.539, 18.116], [1.448, 0.438, 5.463], [8.382, 1.035, 11.064], [3.818, 4.026, 13.04], [7.754, 7.709, 8.397], [0.272, 1.955, 11.46], [8.077, 10.421, 8.163], [6.117, 5.427, 10.982], [0.383, 3.587, 13.59], [0.643, 8.482, 5.526], [5.111, 9.277, 6.087], [0.287, 9.986, 6.085], [4.492, 8.036, 6.97], [2.027, 2.975, 5.425], [0.948, 0.635, 8.71], [1.867, 4.512, 7.386], [0.669, 1.99, 13.902], [8.46, 9.707, 22.292], [7.479, 9.468, 12.581], [4.579, 9.7, 23.778], [5.95, 2.799, 19.851], [10.079, 0.963, 19.71], [8.854, 2.728, 20.164], [7.336, 6.018, 16.007], [1.148, 3.265, 17.204], [5.918, 9.92, 19.814], [4.613, 8.182, 19.746], [0.625, 0.946, 23.389], [2.09, 6.272, 18.58], [7.345, 0.958, 22.009], [0.677, 2.515, 18.972], [6.213, 7.755, 18.627], [5.877, 0.953, 23.403], [9.106, 6.196, 17.002], [3.217, 6.191, 22.298], [0.695, 9.803, 19.447], [1.77, 9.693, 23.817], [8.79, 6.22, 20.184], [4.579, 6.195, 23.78], [3.616, 6.217, 20.1], [1.772, 6.191, 23.817], [3.548, 7.739, 17.96], [7.024, 6.207, 23.831], [1.774, 2.692, 23.816], [4.574, 2.586, 17.887], [4.629, 4.451, 21.815], [0.627, 7.944, 23.394], [4.625, 0.948, 21.817], [0.626, 4.444, 23.392], [3.743, 5.933, 13.639], [8.194, 0.665, 15.613], [4.582, 2.703, 23.772], [10.039, 2.375, 16.485], [6.772, 3.321, 18.003], [10.129, 7.995, 19.659], [2.35, 6.476, 12.202], [4.714, 1.098, 19.63], [2.745, 4.438, 18.184], [9.778, 4.546, 19.708], [9.872, 0.958, 21.805], [3.35, 2.553, 20.236], [9.877, 7.952, 21.81], [4.63, 7.943, 21.82], [9.83, 9.707, 23.763], [5.876, 4.453, 23.405], [8.462, 6.207, 22.298], [3.133, 9.601, 15.417], [7.347, 7.955, 22.012], [7.025, 2.705, 23.825], [7.022, 9.705, 23.822], [8.787, 7.895, 18.03], [4.346, 4.211, 19.569], [6.71, 3.683, 16.005], [2.098, 0.944, 22.001], [9.831, 6.202, 23.771], [8.692, 9.612, 20.165], [8.46, 2.708, 22.294], [3.215, 9.694, 22.3], [3.454, 9.737, 20.192], [7.385, 9.471, 18.537], [0.808, 6.218, 20.073], [9.874, 4.455, 21.809], [2.103, 7.942, 22.008], [7.347, 4.46, 22.014], [2.099, 4.443, 22.003], [6.643, 1.018, 17.766], [9.833, 2.703, 23.765], [5.878, 7.951, 23.407], [3.215, 2.695, 22.294], [5.256, 5.421, 15.113], [3.63, 1.797, 17.318], [9.075, 0.449, 18.03], [6.436, 4.94, 15.642], [5.584, 8.788, 12.064], [2.74, 2.197, 16.333], [0.813, 7.671, 17.922], [4.207, 9.737, 13.35], [3.872, 9.012, 14.463], [4.46, 7.753, 14.502], [5.65, 4.962, 18.257], [3.484, 0.58, 17.941], [0.986, 5.711, 15.148], [0.836, 4.273, 15.016], [0.328, 10.381, 16.183], [2.259, 6.134, 15.005], [0.297, 5.068, 17.783], [1.904, 9.51, 17.352], [5.438, 7.261, 16.624], [3.733, 1.227, 14.339]]}, "structure_after_r2SCAN": {"cell_angstrom": [10.5, 10.5, 29.0], "elements": "Si O O O O Si O Si O O O O O O O O Si O O O O Si Si O Si Si Si Si O O O O O O O O O Si O O O Si Si O O O Si O Si Si Si Si O O Si O O O O O O O Si Si O O Si Si O Si O O Hf O O O Hf O O Hf O Hf Hf Hf O O O Hf Hf Hf O O O O O O O O O O O Hf O Hf Hf O O O Hf Hf O Hf O Hf O O O O O Hf Hf O O O O O Hf O O O O Hf Hf O Hf O O O O O O O Hf Hf O B O B Y O O O B O O O B O O O O Y Y Y", "tags": "11111001100110100000000001110111011111111100100110011011011010110000000121211111112121121212121212212222112111111121222221222111221221112222122211111111111111111111", "positions_angstrom": [[0.626, 0.918, 12.629], [5.443, 3.878, 10.842], [5.8, 0.818, 14.97], [10.114, 5.863, 11.459], [4.154, 10.344, 10.507], [8.188, 0.898, 6.818], [1.486, 5.811, 5.169], [2.902, 0.827, 10.948], [7.534, 5.334, 11.764], [5.612, 6.841, 7.166], [10.018, 4.666, 8.429], [8.944, 3.538, 10.566], [9.379, 3.968, 13.161], [2.063, 1.444, 7.789], [8.869, 9.106, 10.342], [3.98, 1.221, 5.841], [5.26, 0.381, 6.411], [0.76, 6.857, 7.485], [5.217, 0.581, 8.012], [10.128, 4.132, 5.922], [8.543, 2.496, 7.145], [6.962, 6.324, 7.964], [1.515, 7.2, 6.078], [6.756, 0.891, 6.006], [4.861, 9.972, 9.12], [1.246, 5.57, 11.421], [9.492, 2.032, 10.476], [6.983, 0.306, 15.87], [9.312, 0.175, 5.844], [3.2, 2.395, 10.659], [5.229, 6.422, 11.744], [1.268, 4.137, 12.247], [3.102, 7.544, 6.292], [10.105, 10.172, 12.556], [4.845, 1.654, 12.371], [2.214, 0.566, 12.426], [6.28, 9.358, 9.759], [9.846, 0.737, 16.247], [1.746, 0.15, 9.994], [10.166, 1.578, 9.061], [6.464, 5.71, 9.374], [4.373, 3.009, 11.702], [1.259, 4.335, 5.883], [4.125, 8.691, 8.427], [1.564, 5.576, 9.801], [7.865, 5.227, 7.099], [2.407, 1.551, 6.159], [10.501, 6.37, 15.257], [9.006, 4.694, 11.736], [0.943, 5.465, 8.306], [9.067, 4.085, 7.178], [7.818, 9.146, 9.119], [6.854, 9.196, 16.245], [0.387, 9.993, 7.708], [8.692, 10.024, 11.718], [8.621, 4.421, 17.877], [1.448, 0.438, 5.463], [8.381, 1.004, 11.052], [3.841, 3.985, 12.888], [7.754, 7.709, 8.397], [0.276, 1.913, 11.423], [8.077, 10.421, 8.163], [6.138, 5.335, 10.926], [0.42, 3.573, 13.517], [0.643, 8.482, 5.526], [5.111, 9.277, 6.087], [0.287, 9.986, 6.085], [4.492, 8.036, 6.97], [2.027, 2.975, 5.425], [0.948, 0.635, 8.71], [1.867, 4.512, 7.386], [0.649, 1.985, 13.846], [8.67, 9.59, 22.062], [7.498, 9.405, 12.549], [4.789, 9.583, 23.548], [6.174, 2.642, 19.623], [10.277, 0.868, 19.487], [9.06, 2.615, 19.918], [7.461, 5.933, 15.798], [1.348, 3.21, 17.009], [6.14, 9.838, 19.532], [4.852, 8.07, 19.518], [0.835, 0.829, 23.159], [2.304, 6.173, 18.376], [7.555, 0.841, 21.779], [0.902, 2.401, 18.749], [6.434, 7.681, 18.35], [6.086, 0.836, 23.173], [9.228, 6.09, 16.795], [3.427, 6.074, 22.068], [0.907, 9.718, 19.267], [1.98, 9.576, 23.587], [8.989, 6.107, 19.939], [4.789, 6.078, 23.55], [3.834, 6.113, 19.87], [1.982, 6.074, 23.587], [3.781, 7.638, 17.747], [7.234, 6.09, 23.601], [1.984, 2.575, 23.586], [4.805, 2.501, 17.656], [4.839, 4.334, 21.585], [0.837, 7.827, 23.164], [4.835, 0.831, 21.587], [0.836, 4.327, 23.162], [3.837, 5.858, 13.537], [8.511, 0.541, 15.311], [4.792, 2.586, 23.542], [10.219, 2.314, 16.32], [6.983, 3.184, 17.78], [10.347, 7.896, 19.449], [2.345, 6.44, 12.201], [4.908, 0.987, 19.441], [2.943, 4.331, 17.981], [9.978, 4.448, 19.484], [10.082, 0.841, 21.575], [3.557, 2.445, 20.004], [10.086, 7.835, 21.58], [4.839, 7.826, 21.59], [10.039, 9.59, 23.533], [6.086, 4.336, 23.175], [8.672, 6.09, 22.068], [3.429, 9.47, 15.342], [7.557, 7.838, 21.782], [7.235, 2.588, 23.595], [7.232, 9.588, 23.592], [9.009, 7.791, 17.81], [4.568, 4.107, 19.358], [6.843, 3.596, 15.782], [2.308, 0.826, 21.771], [10.041, 6.084, 23.541], [8.893, 9.509, 19.921], [8.67, 2.591, 22.064], [3.425, 9.577, 22.07], [3.671, 9.602, 19.947], [7.619, 9.392, 18.273], [1.025, 6.108, 19.868], [10.084, 4.338, 21.579], [2.313, 7.825, 21.778], [7.557, 4.343, 21.784], [2.309, 4.326, 21.773], [6.921, 0.94, 17.409], [10.043, 2.586, 23.535], [6.088, 7.834, 23.177], [3.425, 2.578, 22.064], [5.352, 5.348, 14.963], [3.831, 1.731, 17.136], [9.329, 0.311, 17.774], [6.555, 4.858, 15.462], [5.632, 8.649, 12.039], [2.945, 2.131, 16.142], [1.054, 7.608, 17.756], [4.151, 9.661, 13.129], [4.007, 8.929, 14.272], [4.685, 7.708, 14.203], [5.895, 4.839, 18.098], [3.691, 0.511, 17.739], [1.139, 5.698, 15.038], [1.002, 4.258, 14.888], [0.643, 10.354, 15.952], [2.428, 6.112, 14.994], [0.484, 5.003, 17.571], [2.131, 9.428, 17.234], [5.62, 7.266, 16.378], [3.906, 1.12, 14.243]]}, "run_times": ["melt and quench of 2 cells with the learned potential PET-MAD, 64 runs (164 atoms): 2,114 to 5,485 s each on 4 vCPUs (AMD EPYC, Intel Xeon).", "r²SCAN relaxation, 128 runs (164 atoms): 118 to 1,173 s each on 16 vCPUs (AMD EPYC, Intel Xeon).", "HSE06 single point, 4 runs (164 atoms): 602 to 1,145 s each on 16 vCPUs (Intel Xeon)."]}